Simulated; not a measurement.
{"property": "binding of a point defect to a dislocation", "host": "Si", "host_structure": "diamond-cubic", "dislocation": "perfect 60° dislocation", "burgers_vector": "1/2⟨110⟩, 3.85 Å long", "line": "⟨110⟩", "glide_plane": "{111}", "form": "glide set, with a 5/7 ring and its core atoms paired along the line (rings as seen along the line)", "defect": "Pt in place of Si", "series": ["Substitutes for Si, and its vacancy, at the perfect 60° dislocation (glide set) in Si, by defect", "Pt in place of Si at the dislocations of Si, by dislocation", "Substitutional Pt at the perfect 60° dislocation (glide set) in diamond-cubic elements, by host"], "definition": "The defect's energy in the perfect crystal less that at its best place found at the core, each over the same cell without it, so that a positive value means attraction. The defect is defined by the atoms added and removed, and may take any shape. The main value has the Fermi level at the middle of each method's own gap, and on each side the charge that HSE06 makes stable there, among those found. The cores' own bands keep their filling.", "cell": "A periodic cell of 576 atoms, 15.4 Å long along the line, has two straight dislocations of opposite sign. Each lies 18 Å from the nearest other, and the cell was strained to cancel its mean stress, except along the line. They were begun undissociated, and the cell is too small for widely split partials. One dislocation takes the defect.", "method": "Plane-wave PAW DFT in our DFT code, at 0 K, with no vibrations or spin–orbit coupling. Every run has a cutoff of 330 eV (the middle of its fade, and below the program's default for many elements) and Gaussian smearing of 0.01 eV. r²SCAN relaxed the structures, at its own lattice. The values in HSE06 and a dielectric-dependent r²SCAN hybrid (8.5% exact exchange, which is 1/ε∞ in r²SCAN) are single points on those. Each supercell's energy follows our DFT code's search for lower electronic states, magnetic ones included. The reference is a perfect supercell of 576 atoms with the same length along the line. Forces are under 0.02 eV/Å, at the k-point (¼, ¼, ¼). Charged cells have Kumagai and Oba's correction, with r²SCAN's static permittivity (a mean of 11.7), and the two cells are aligned by the potential at the atoms farthest from the cores. A charge counts only where our own test finds its carriers bound to the defect, and not spread through the cell or along a core. A carrier that only a hybrid's own relaxation would trap is missed.", "search": "At the core the learned potential PET-MAD made 79 relaxations, from unlike sites and from random leaps. At each charge of the main search another learned potential relaxed 59 starts. DFT relaxed 14 structures: the lowest of those and some sites picked for their strain or bonding, and at other charges its own lowest and some with a bond opened. The perfect crystal was searched likewise, with 5 in DFT.", "known_errors": "This kind of calculation missed its small check against measurements. In Si, r²SCAN binds neutral O 44% and neutral B 90% more strongly than measured, and neutral Au 53% more weakly, though measurements average over sites. A weaker check of sites, mostly against images of nitride alloys, passed with 9 of 10: in eight cases in GaN, AlN and diamond (four from one experiment) r²SCAN puts the solute on the observed side of the core, as its size alone would, and in GaN it picks the dislocation that gathers more Al, but not the one that gathers more Mg. Binding energies in other hosts, and the charge levels, are unchecked. In 15 repeats, a cell with 1.8 times the atoms changed r²SCAN's binding by 0.025 eV (3%) on average, and by up to 0.08 eV (20%) for a charged dopant in GaAs. In 5, a longer line changed it by 0.016 eV (1%) on average. In 29 random cases, two searches from different seeds, one twice as wide and neither with exchanges of atoms, gave main values within 0.05 eV in 25. For a vacancy and an interstitial in SiC they differed by 0.6 and 0.7 eV (19 and 66%). In 6 cases the energy at some charge differed by over 0.1 eV, so the other charges and the levels are less sure. On 67 bindings in 14 semiconductors, r²SCAN in VASP differed by 0.024 eV (2%) on average, and at most by 0.18 eV (43%), for Cu in InP. That leaves out five in which VASP ended in another spin state, and those in which it gave no value. In 58 tests of r²SCAN, PBEsol and RPBE on small cells, these settings gave forces within 0.5% of those at 600 eV with the default cores.", "doubts": ["Some of these results are doubtful; see the notes after them."], "charge": {"at_the_core": 0, "in_the_perfect_crystal": 0}, "binding_energy_eV": {"r²SCAN": 1.65, "HSE06": 1.82, "dielectric-dependent r²SCAN hybrid": 1.75}, "agreement": "All find attraction. They span 0.17 eV, or 10% of their mean size.", "by_charge": {"+2": {"r²SCAN at the core": "leaves holes in a band", "r²SCAN in the perfect crystal": "4 Si at 2.36 Å, 0.0 μB"}, "+1": {"r²SCAN at the core": "not calculated", "r²SCAN in the perfect crystal": "4 Si at 2.35–2.36 Å, 1.0 μB"}, "0": {"r²SCAN at the core": "4 Si at 2.31–2.38 Å, 0.0 μB", "r²SCAN in the perfect crystal": "4 Si at 2.33–2.34 Å, 0.0 μB", "binding_eV": {"r²SCAN": 1.65, "HSE06": 1.82}}, "−1": {"r²SCAN at the core": "not calculated", "r²SCAN in the perfect crystal": "4 Si at 2.32–2.33 Å, 1.0 μB"}, "−2": {"r²SCAN at the core": "leaves electrons in a band", "r²SCAN in the perfect crystal": "4 Si at 2.31 Å, 0.0 μB, and metastable, as freeing carriers to a band gains 0.24 eV"}}, "charge_levels": {"about": "Transitions between the charges that count, in eV above the perfect crystal's valence edge, so with no shallow, hydrogen-like ones. HSE06 has only the charges that r²SCAN makes stable in or near its gap, at the core or in the crystal. The core's are given only within the window in which the clean core stays neutral, as judged by the clean array's bands and by opening a bond to trap two carriers.", "r²SCAN": {"crystal's_gap": 0.77, "in_the_perfect_crystal": {"+1/0": 0.25, "0/−1": 0.66}, "window": [0.21, 0.34], "at_the_core": "none found", "binding_eV_with_the_Fermi_level_at_the_window's_ends": [1.61, 1.65]}, "HSE06": {"crystal's_gap": 1.15, "in_the_perfect_crystal": {"+2/+1": 0.07, "+1/0": 0.35, "0/−1": 0.88}, "window": [0.23, 0.73], "at_the_core": "none found", "binding_eV_with_the_Fermi_level_at_the_window's_ends": [1.7, 1.82]}}, "by_place": {"about": "r²SCAN's binding at each unlike place that it relaxed, with the charge 0 there and in the perfect crystal.", "columns": ["x from the core's middle (Å)", "y", "the clean site's volume (% over the crystal's)", "nearest atoms", "binding (eV)"], "rows": [[-1.0, 2.4, -0.3, "4 Si at 2.31–2.38 Å", 1.65], [-1.6, 3.3, -5.9, "5 Si at 2.32–2.62 Å", 1.49], [-0.7, 0.5, 2.6, "4 Si at 2.31–2.42 Å", 1.22], [-0.3, 0.4, 1.1, "4 Si at 2.31–2.45 Å", 1.11], [-1.6, 3.2, -9.1, "5 Si at 2.28–2.78 Å", 1.06], [-0.5, -3.6, 15.1, "4 Si at 2.34–2.46 Å", 0.57], [-9.8, 8.6, 0.2, "4 Si at 2.33–2.34 Å", 0.15, "between the dislocations"]]}, "structures_in_r²SCAN": {"about": "Of the main states. Atoms are given in Å from the guest, with z along the line, and at the core y normal to {111}. The crystal's nearest neighbours are 2.36 Å apart. A Löwdin charge depends on its basis, and suits only a comparison of the two places.", "clean_core": {"period_ang": 7.7, "in_7.70_ang_of_line": {"rings_of_3_4_5_or_7_atoms": {"5": 5, "7": 6}, "atoms_without_their_four_usual_neighbours": {}}, "shortest_and_longest_bonds_ang": {"Si–Si": [2.28, 2.54]}, "least_and_greatest_bond_angle_deg": [91, 138]}, "at_the_core": {"ang_from_the_core's_middle": 2.6, "side": "the extra half-plane's (compressed)", "clean_site's_Voronoi_volume_percent_over_the_crystal's": -0.3, "clean_site's_neighbours": {"Si": 4}, "electron's_potential_energy_at_the_clean_site_over_the_far_atoms'_eV": 0.26, "nearest_atoms": "4 Si at 2.31–2.38 Å", "ang_off_its_site": 0.21, "host_atoms_that_moved_over_0.3_bonds": 0, "Lowdin_charge_e": 0.32, "moment_added_to_the_cell_muB": 0.0, "atoms": ["Pt 0.00 0.00 0.00", "Si -0.97 0.87 1.91", "Si 2.02 0.96 -0.62", "Si -0.79 1.03 -1.96", "Si 0.43 -1.88 1.41", "Si 3.07 0.17 1.30", "Si -2.89 0.03 -1.78", "Si -1.34 -3.10 0.50", "Si 2.69 -2.12 1.00", "Si -3.06 -0.07 2.04", "Si -2.47 -2.29 -1.52", "Si -1.05 3.19 1.75", "Si 0.02 0.28 3.89", "Si 2.16 3.25 -0.44", "Si 0.05 0.38 -3.99", "Si 3.13 0.14 -2.54", "Si -1.05 3.32 -2.08", "Si 2.14 1.01 3.32", "Si -4.11 0.77 0.10"]}, "in_the_perfect_crystal": {"nearest_atoms": "4 Si at 2.33–2.34 Å", "ang_off_its_site": 0.15, "host_atoms_that_moved_over_0.3_bonds": 0, "Lowdin_charge_e": 0.39, "moment_added_to_the_cell_muB": 0.0, "relaxation_volume_from_the_cell's_pressure_ang3": -2.2, "atoms": ["Pt 0.00 0.00 0.00", "Si -0.20 2.31 -0.24", "Si -2.23 -0.66 -0.21", "Si 1.21 -0.95 1.76", "Si 1.05 -0.81 -1.93", "Si -0.01 -0.05 3.64", "Si 2.10 3.04 -0.15", "Si -1.18 3.12 1.76", "Si -2.20 -3.07 -0.14", "Si -3.36 0.00 1.76", "Si 3.36 -0.06 1.83", "Si 3.29 -0.04 -2.02", "Si -0.05 -0.02 -3.90", "Si 1.08 -3.17 -2.02", "Si 1.13 -3.26 1.84", "Si -3.42 0.01 -2.10", "Si -1.22 3.19 -2.13"]}}, "notes_on_the_results": {"doubts": ["In r²SCAN the clean cell would itself take up charge at that Fermi level, so the neutral line isn't the true reference there."]}, "run_times": ["r²SCAN relaxation of the host alone in the dipole's cell, with a search for lower electronic states, in our DFT code (576 atoms): 521 s on 32 vCPUs (Intel Xeon).", "a search of a defect's sites and shapes, with the learned potential PET-MAD, 2 runs (576 atoms): 225 to 260 s each on 16 vCPUs (AMD EPYC).", "r²SCAN relaxation of the defect in the dipole's cell, with a search for lower electronic states, in our DFT code, 7 runs (576 atoms): 553 to 1,611 s each on 32 vCPUs (AMD EPYC, Intel Xeon).", "relaxations with a learned potential, and not DFT, 8 runs (576 atoms): 6 to 13 s each on one shared H100.", "r²SCAN relaxation of the defect in the dipole's cell, with a search for lower electronic states, in our DFT code, 7 runs (576 atoms): 38 to 44 s each on one H100.", "HSE06 single point of the defect in the dipole's cell, with a search for lower electronic states, in our DFT code (576 atoms): 55 s on one H100.", "HSE06 single point of the host alone in the dipole's cell, with a search for lower electronic states, in our DFT code (576 atoms): 46 s on one H200.", "r²SCAN relaxation of carriers that the clean core traps, in the dipole's cell, with a search for lower electronic states, in our DFT code, 2 runs (576 atoms): 480 to 506 s each on 32 vCPUs (AMD EPYC).", "dielectric-dependent r²SCAN hybrid single point of the defect in the dipole's cell, with a search for lower electronic states, in our DFT code (576 atoms): 66 s on one H100.", "dielectric-dependent r²SCAN hybrid single point of the host alone in the dipole's cell, with a search for lower electronic states, in our DFT code (576 atoms): 60 s on one H200.", "r²SCAN relaxation of the host alone in the perfect supercell, with a search for lower electronic states, in our DFT code (576 atoms): 321 s on 32 vCPUs (AMD EPYC).", "r²SCAN relaxation of the defect in the perfect supercell, with a search for lower electronic states, in our DFT code, 5 runs (576 atoms): 577 to 1,567 s each on 32 vCPUs (AMD EPYC).", "HSE06 single point of the defect in the perfect supercell, with a search for lower electronic states, in our DFT code, 5 runs (576 atoms): 54 to 64 s each on one H100.", "HSE06 single point of the host alone in the perfect supercell, with a search for lower electronic states, in our DFT code (576 atoms): 47 s on one H100.", "dielectric-dependent r²SCAN hybrid single point of the defect in the perfect supercell, with a search for lower electronic states, in our DFT code (576 atoms): 81 s on one H100.", "dielectric-dependent r²SCAN hybrid single point of the host alone in the perfect supercell, with a search for lower electronic states, in our DFT code (576 atoms): 56 s on one H200."]}